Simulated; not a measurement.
{"formula": "Na4Al3Si3O12I", "space_group": "P-43n", "property": "elastic stiffness", "method": {"name": "r²SCAN, from the stresses under strains of about 1% with the atoms relaxed, at 0 K", "program": "dft", "known_error": "In our tests of r²SCAN on semiconductors and insulators without moments, the bulk modulus was typically 6% from the measured one (167 crystals), and the shear modulus 4%, mostly too high (57)."}, "notes": ["The constants are the independent ones, in Voigt's notation.", "The first three moduli are a polycrystal's, as Hill's means of Reuss's and Voigt's bounds, and they give the sound speeds and the Debye temperature. The hydrostatic bulk modulus is a single crystal's, in the limit of zero pressure. The minimum conductivity is Cahill's estimate of what vibrations alone would carry in the same solid fully disordered, at high temperature, and isn't the crystal's.", "An elastically stable crystal can still have unstable vibrations.", "The values leave out spin–orbit coupling.", "The remaining notes are on the crystal's structure and ground state.", "The gap in r²SCAN is typically 20 to 30% too narrow, by our tests.", "With spin–orbit coupling a gap in r²SCAN is usually too narrow, so it needn't be nearer the real one than the gap without."], "caution": "The crystal's structure or ground state is in some doubt; see the notes after the results.", "values": {"bulk_modulus_GPa": 60.9, "shear_modulus_GPa": 30.7, "young_modulus_GPa": 78.9, "poisson_ratio": 0.28, "elastically_stable": true, "elastic_constants_GPa": {"C11": 93.3, "C12": 44.7, "C44": 36.0}, "density_g_per_cm3": 2.62, "hydrostatic_bulk_modulus_GPa": 60.9, "bulk_modulus_bounds_GPa": [60.9, 60.9], "shear_modulus_bounds_GPa": [30.2, 31.3], "universal_anisotropy_index": 0.19, "bulk_over_shear_modulus": 1.98, "young_moduli_along_x_y_z_GPa": [64.3, 64.3, 64.3], "linear_compressibilities_along_x_y_z_per_TPa": [5.47, 5.47, 5.47], "longitudinal_sound_speed_km_per_s": 6.24, "transverse_sound_speed_km_per_s": 3.43, "mean_sound_speed_km_per_s": 3.82, "debye_temperature_K": 452, "minimum_lattice_thermal_conductivity_W_per_m_K": 1.2}, "structure": {"cell": {"a": 9.005}, "sites": [["Na", "8e", 0.199, 0.199, 0.199], ["Al", "6c", 0.25, 0.5, 0], ["Si", "6d", 0.25, 0, 0.5], ["O", "24i", 0.0522, 0.3584, 0.6514], ["I", "2a", 0, 0, 0]], "relaxed_in": "r²SCAN", "starting_structure": "a measured one from the Crystallography Open Database"}, "ground_state": {"method": "r²SCAN", "program": "dft", "energy_above_hull_meV_per_atom": 0, "magnetic_order": "none"}, "notes_on_the_results": {"notes": ["The remaining notes are on the crystal's structure and ground state.", "The ground state's band edges weren't searched for again with spin–orbit coupling, so its gap with that may be too wide."]}, "run_times": {"this_property": ["r²SCAN relaxation in a fixed cell for the elastic constants, 3 runs (46 atoms, 32 k-points): from 13 s (1 step) to 81 s (6 steps) on 16 vCPUs (AMD EPYC), summing to 2.4 min."]}}